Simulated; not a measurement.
{"formula": "Ag2Au2Zn3", "space_group": "C2/m", "property": "Bader charges", "method": {"name": "r²SCAN, with Bader's analysis of the density", "program": "our DFT code", "known_error": "In our tests on over 100 crystals, our DFT code's and VASP's mean charges of an element differed by 0.01 e in the median, and by about 0.3 e at most, in perchlorates, where our DFT code's match a calculation with all the electrons."}, "notes": ["A Bader charge is not an oxidation state: in a salt it's usually smaller, and in an alloy it also counts how the atoms share the space.", "Our own script averages the atoms' charges, and gives any maximum of the density on a bond between two like atoms of a non-metal or metalloid to those atoms.", "Electrons between the atoms, as in an electride, count as an atom's unless the density has a maximum there.", "The values leave out spin–orbit coupling."], "structure": {"cell": {"a": 9.106, "b": 3.945, "c": 6.282, "beta": 97.69}, "sites": [["Ag", "4i", 0.1405, 0, 0.4244], ["Au", "4i", 0.4225, 0, 0.249], ["Zn", "2a", 0, 0, 0], ["Zn", "4i", 0.2819, 0, 0.8455]], "relaxed_in": "r²SCAN", "starting_structure": "a calculated one from the Alexandria database"}, "values": {"mean_charges_e": {"Ag": 0.01, "Au": -0.66, "Zn": 0.43}, "mean_basin_volumes_Å3": {"Ag": 16.5, "Au": 20.6, "Zn": 12.5}}, "ground_state": {"method": "r²SCAN", "program": "our DFT code", "energy_above_hull_meV_per_atom": 25, "magnetic_order": "none"}, "run_times": {"this_property": ["Our DFT code, r²SCAN single point with Bader charges (7 atoms, 784 k-points): 37 s on 4 vCPUs (AMD EPYC)."]}}